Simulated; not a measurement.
{"formula": "Sr2AgAu6Ge", "space_group": "C2/m", "property": "plasma frequency and Fermi velocity", "method": {"name": "r²SCAN", "program": "The DFT code and BoltzTraP2 26.3.1", "known_error": "In our tests on 28 metals, its plasma frequencies missed the measured ones by 13% in the median and were mostly too high, most of all in the magnets Fe and FeSn, at 1.7 and 2.6 times the measured."}, "notes": ["BoltzTraP2 interpolated the bands from 5310 irreducible k-points. The sums over the Fermi surface are at 300 K, without spin–orbit coupling. The plasma frequency is Drude's, unscreened. All electrons are taken to have one mean free path λ, which isn't calculated. Correlations that make electrons heavier are left out."], "structure": {"cell": {"a": 12.615, "b": 5.543, "c": 9.059, "beta": 131.66}, "sites": [["Sr", "4i", 0.2624, 0, 0.8029], ["Ag", "2a", 0, 0, 0], ["Au", "4i", 0.2481, 0, 0.3958], ["Au", "8j", 0.0023, 0.2487, 0.742], ["Ge", "2d", 0, 0.5, 0.5]], "relaxed_in": "r²SCAN", "starting_structure": "a calculated one from the Alexandria database"}, "values": {"plasma_frequency_eV": 3.76, "rms_fermi_velocity_1e5_m_per_s": 6.49, "resistivity_times_mean_free_path_1e-16_ohm_m2": 23.9, "lowest_plasma_frequency_eV": 2.71, "highest_plasma_frequency_eV": 4.46, "resistivity_times_mean_free_path_along_best_axis_1e-16_ohm_m2": 17.4, "resistivity_times_mean_free_path_along_worst_axis_1e-16_ohm_m2": 43.6}, "ground_state": {"method": "r²SCAN", "program": "dft", "energy_above_hull_meV_per_atom": 104, "magnetic_order": "none"}, "notes_on_the_results": {"notes": ["The plasma frequency is 4.46 eV at 18° from c, 3.88 along b and 2.71 at 18° from the normal to the bc plane, with a root mean square of 3.76. On their own k-mesh, these sums have 0.30 states per eV and atom at the Fermi level.", "The resistivity times λ is 17.4 × 10⁻¹⁶ Ω m² at 19° from c, 22.1 along b and 43.6 at 19° from the normal to the bc plane, with a harmonic mean of 23.9."]}, "run_times": {"this_property": ["r²SCAN single point with band energies, 15 runs (10 atoms, 200 k-points): from 15 s (bands at 94 k-points) to 73 s (bands at 938 k-points) on 16 vCPUs (Intel Xeon), summing to 11 min.", "BoltzTraP2, band interpolation and Boltzmann transport, 4 runs (10 atoms, 5 bands): from 4 s (94 irreducible k-points) to 21 s (1,877 irreducible k-points) on 4 vCPUs (AMD EPYC), summing to 34 s.", "BoltzTraP2, band interpolation and Boltzmann transport (10 atoms, 5 bands, 5,310 irreducible k-points): 64 s on 32 vCPUs (AMD EPYC).", "Together these used 3.5 vCPU-hours."]}}